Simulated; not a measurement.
{"property": "core-level binding energies and their shifts (XPS)", "surface": "bare C54-TiSi₂(001)", "species": "ZrCp(NMe2)3 ((cyclopentadienyl)tris(dimethylamido)zirconium), adsorbed whole. 3 of its N are each bonded to 1 Ti of the surface; its Zr is bonded to 1 Si of the surface.", "structure_from": "r²SCAN+rVV10 in our DFT code relaxed it, after a search with a learned potential. It's the lowest structure found in which the adsorbate stays whole, but the search also met a lower product of a reaction. In that functional it lies at -2.49 eV from the clean slab and the free adsorbate.", "series": ["Core levels after adsorption of compounds of Zr on bare C54-TiSi₂(001), changing the ligands", "Core levels after adsorption of the compounds MCp(NMe2)3 on bare C54-TiSi₂(001), changing the central atom M", "Core levels after adsorption of ZrCp(NMe2)3 on bare silicides and aluminides, changing the compound"], "slab": "The slab was cut from the bulk crystal, with 4 atomic layers. The lowest 2 are held at the bulk's places. Here its cell has 32 Ti, 64 Si, Zr, 11 C, 23 H and 3 N in all, on 1.57 nm², which makes 0.64 of the added species per nm². This four-layer slab takes a slight (2×1) distortion, which is calculated and not a measured one. The clean face is metastable, as a rearranged form of a slab of 96 atoms lies about 1.1 eV lower in r²SCAN+rVV10.", "definition": "A binding energy is the energy that takes one electron out of that atom's core shell, with the other electrons relaxed and the nuclei held, as in the main line of an X-ray photoelectron spectrum (XPS). It counts from the Fermi level. For a shift from a gas, the clean face's work function is added. A shift is this line less the other, so that a positive one is a higher binding energy. Its initial-state part is the change in the depth of the shell's Kohn–Sham level without a hole, and its final-state part is the rest, which is negative where the hole is better screened. Satellites, multiplets and vibrations are left out.", "method": "Plane-wave PAW DFT in VASP 6.6.1, in r²SCAN, RPBE and PBEsol, all on that one structure, with a cutoff of 450 eV, real-space projectors, Gaussian smearing of 0.15 eV, a Γ-centred 3×3 mesh, and the Coulomb kernel cut off across the vacuum. The PAW files are Ti_sv, Si_GW, Zr_sv, C, H and N_GW. Each energy is the difference of two self-consistent total energies, with and without the hole (ΔSCF). The hole is spherical and has no spin, and the rest of the core is frozen. The runs have no spin. The electron goes to the Fermi level. Our own classical correction, for a charge and its mirror image with the calculated dipole, takes out the repulsion of the hole's periodic images. Charges are Bader's, from critic2, and count the hole's own. They're only a rough guide to a shift, since a hole makes its atom's basin swell, and the border between two atoms of one element moves easily. So a species' gain of Bader electrons overstates what the hole draws from the slab, most of all where its atom is bonded to the surface. A bond here is a distance within about 0.4 Å of the sum of two covalent radii.", "scale": "The calculation gives only differences, so each functional is made to match one measured line of each element, which no shift depends on: Zr 3d5/2 at 178.8 eV from the Fermi level in zirconium (as given by the X-Ray Data Booklet); N 1s at 405.52 eV in NH3 gas (as given by Jana and Herbert, 2023); C 1s at 290.84 eV in CH4 gas (as given by Wang and Chong, 2025); Ti 2p3/2 at 453.8 eV from the Fermi level in titanium (as given by the X-Ray Data Booklet); Si 2p3/2 at 107.1 eV in SiH4 gas (our estimate from the 107.3 eV that Ozaki et al., 2016 give for Si 2p, which we take for the doublet's centre).", "known_errors": "Our lab check was on faces of metals, clean and with atoms or small molecules. r²SCAN missed 19 measured shifts of the substrate's own top atoms by 0.07 eV on average, or 20% of their mean size (RPBE by 0.06 eV and PBEsol by 0.06 eV), and by 0.1 at most, and had the right sign in 15 of the 15 of 0.2 eV or more. It missed 34 binding energies by 0.20 eV on average, or 0.05% (RPBE by 0.26 eV and PBEsol by 0.27 eV), and by 0.7 at most. In a change of those from one species or surface to another it missed by 0.29 eV, or 23% of the changes' mean size. That met our own marks. It had no case like this one, with such a species on this sort of substrate, so these values' errors may be larger. A transition metal's own line in a compound is less sure: r²SCAN missed 6 measured shifts of Ti, Cr, Fe and Co between gases by 0.45 eV on average, or 18% (HSE06 by 0.30 eV). The scale of Zr and Ti is set in a metallic crystal, and carries over to other materials less well. On such scales r²SCAN's binding energies of gases were off from measurements by -0.1 to +0.1 eV for Sn, -1.2 to -0.3 eV for Ti, -1.1 to -0.3 eV for Cr, +0.3 to +0.4 eV for Fe and +0.2 to +0.9 eV for Co (at most 0.3%), and no other element was tested. A distance between such a line and another element's has that error too, and shifts between like compounds should be surer. On the molecules by which we chose the PAW files, r²SCAN's shifts differed on average from those of all-electron PySCF, whose whole core relaxes, by 0.05 eV for Zr (2%; 4 molecules; 0.05 eV in the final-state part alone), 0.04 eV for N (1%; 8 molecules; 0.02 eV in the final-state part alone), 0.05 eV for C (1%; 10 molecules; 0.03 eV in the final-state part alone), 0.09 eV for Ti (3%; 3 molecules; 0.10 eV in the final-state part alone) and 0.18 eV for Si (7%; 6 molecules; 0.11 eV in the final-state part alone). In tests on Al, Cu or Ru, a line moved by 0.02 eV on average and 0.07 at most with the holes twice as far apart, at the same coverage (6 holes, in PBEsol); by 0.01 eV on average and 0.02 at most with a finer k-mesh (6 holes, in PBEsol); by 0.04 eV on average and 0.14 at most with a cutoff of 600 eV and exact projectors (6 holes, in r²SCAN). At the top of a tall species the holes' distance moved one by 0.11 eV. No thicker slab of a metal was tested. No shift of a surface species from a free molecule was checked against measurements, and such a one also has the error of the face's vacuum level. The lines are for this coverage, and include the field of the species in the other cells. In three PBEsol tests outside metals, a quarter of the coverage moved a line by 0.14 to 0.37 eV, or 14 to 27% of the species' change to the vacuum level. A line also depends on its structure: bonds 0.02 Å shorter moved one molecule's Hf 4f by 0.22 eV.", "substrate": {"about": "Its own lines are of a hole in a supercell of 108 atoms of the bulk crystal, at the slab's calculated lattice. The scales' crystals have lattices of their own, so even a pure metal's line can differ a little from the one that sets its scale.", "binding_energy_eV": {"Ti 2p3/2": {"r²SCAN": 453.35, "RPBE": 453.39, "PBEsol": 453.36}, "Si 2p3/2": {"r²SCAN": 98.97, "RPBE": 99.08, "PBEsol": 99.16}}, "clean_face's_work_function_eV": {"r²SCAN": 3.76, "RPBE": 3.66, "PBEsol": 3.84}, "work_function_with_the_species_in_r²SCAN_eV": 2.97}, "lines": [{"line": "Zr 3d5/2", "atom": "Zr1", "which_is": "Zr in ZrCp(NMe2)3, bonded to 3 N and 5 C, and to Si of the surface", "atoms_like_it_with_itself": 1, "bond_lengths_ang": {"N": [2.32, 2.33, 2.35], "C": [2.64, 2.64, 2.68, 2.7, 2.71], "surface Si": [2.78]}, "height_over_the_clean_face's_outermost_heavy_atom_ang": 2.7, "binding_energy_eV": {"r²SCAN": 181.06, "RPBE": 180.89, "PBEsol": 180.83}, "shifts": [{"from": "free ZrCp(NMe2)3's Zr bonded to 3 N and 5 C", "eV": {"r²SCAN": -0.64, "RPBE": -0.7, "PBEsol": -0.52}, "initial-state_part_in_r²SCAN_eV": 2.28, "final-state_part_in_r²SCAN_eV": -2.92}], "in_r²SCAN": {"bader_charge_without_and_with_the_hole_e": [2.12, 1.72], "species'_gain_of_bader_electrons_with_the_hole": 1.15, "correction_for_the_hole's_images_already_included_eV": 0.0}}, {"line": "N 1s", "atom": "N2", "which_is": "N in ZrCp(NMe2)3, bonded to 2 C and Zr, and to Ti of the surface", "atoms_like_it_with_itself": 3, "bond_lengths_ang": {"C": [1.48, 1.48], "Zr": [2.33], "surface Ti": [2.22]}, "height_over_the_clean_face's_outermost_heavy_atom_ang": 2.3, "binding_energy_eV": {"r²SCAN": 398.81, "RPBE": 398.77, "PBEsol": 398.93}, "shifts": [{"from": "free ZrCp(NMe2)3's N bonded to 2 C and Zr (the mean of 3 such atoms, at 402.79 eV in r²SCAN, which lie from 402.59 to 402.92)", "eV": {"r²SCAN": -0.23, "RPBE": -0.31, "PBEsol": -0.22}, "initial-state_part_in_r²SCAN_eV": 1.75, "final-state_part_in_r²SCAN_eV": -1.98}], "in_r²SCAN": {"bader_charge_without_and_with_the_hole_e": [-1.28, -1.21], "species'_gain_of_bader_electrons_with_the_hole": 0.58, "correction_for_the_hole's_images_already_included_eV": -0.01}}, {"line": "C 1s", "atom": "C3", "which_is": "C in ZrCp(NMe2)3, bonded to 3 H and N", "atoms_like_it_with_itself": 6, "bond_lengths_ang": {"H": [1.09, 1.1, 1.1], "N": [1.48]}, "height_over_the_clean_face's_outermost_heavy_atom_ang": 3.0, "binding_energy_eV": {"r²SCAN": 285.93, "RPBE": 285.85, "PBEsol": 285.81}, "shifts": [{"from": "free ZrCp(NMe2)3's C bonded to 3 H and N", "eV": {"r²SCAN": -1.12, "RPBE": -1.23, "PBEsol": -1.15}, "initial-state_part_in_r²SCAN_eV": 0.93, "final-state_part_in_r²SCAN_eV": -2.05}], "in_r²SCAN": {"bader_charge_without_and_with_the_hole_e": [0.29, -0.83], "species'_gain_of_bader_electrons_with_the_hole": 0.53, "range_of_the_like_atoms'_initial-state_shifts_from_this_one_eV": [-0.04, 0.06], "correction_for_the_hole's_images_already_included_eV": -0.02}}, {"line": "C 1s", "atom": "C4", "which_is": "C in ZrCp(NMe2)3, bonded to H, 2 C and Zr", "atoms_like_it_with_itself": 5, "bond_lengths_ang": {"H": [1.08], "C": [1.4, 1.42], "Zr": [2.64]}, "height_over_the_clean_face's_outermost_heavy_atom_ang": 5.1, "doubt": "The hole draws much of an electron from the slab, although it lies over 4 Å above the surface. That state may be weak in a spectrum, whose main line would then lie higher.", "binding_energy_eV": {"r²SCAN": 285.28, "RPBE": 285.18, "PBEsol": 285.28}, "shifts": [{"from": "free ZrCp(NMe2)3's C bonded to H, 2 C and Zr", "eV": {"r²SCAN": -0.79, "RPBE": -0.89, "PBEsol": -0.78}, "initial-state_part_in_r²SCAN_eV": 0.91, "final-state_part_in_r²SCAN_eV": -1.7}], "in_r²SCAN": {"bader_charge_without_and_with_the_hole_e": [-0.09, -1.3], "species'_gain_of_bader_electrons_with_the_hole": 0.78, "range_of_the_like_atoms'_initial-state_shifts_from_this_one_eV": [-0.05, 0.01], "correction_for_the_hole's_images_already_included_eV": -0.05}}, {"line": "Ti 2p3/2", "atom": "Ti5", "which_is": "surface Ti bonded to 8 Si, and to N of the species", "atoms_like_it_with_itself": 2, "bond_lengths_ang": {"Si": "2.63 to 2.96", "species N": [2.22]}, "height_over_the_clean_face's_outermost_heavy_atom_ang": 0.2, "binding_energy_eV": {"r²SCAN": 454.14, "RPBE": 454.11, "PBEsol": 454.08}, "shifts": [{"from": "the substrate's own line", "eV": {"r²SCAN": 0.79, "RPBE": 0.72, "PBEsol": 0.72}, "initial-state_part_in_r²SCAN_eV": 1.13, "final-state_part_in_r²SCAN_eV": -0.34}], "in_r²SCAN": {"bader_charge_without_and_with_the_hole_e": [1.36, 0.96], "range_of_the_like_atoms'_initial-state_shifts_from_this_one_eV": [0.0, 0.06], "correction_for_the_hole's_images_already_included_eV": 0.0}}, {"line": "Si 2p3/2", "atom": "Si6", "which_is": "surface Si bonded to 4 Ti and Si, and to Zr of the species", "atoms_like_it_with_itself": 1, "bond_lengths_ang": {"Ti": [2.5, 2.63, 2.64, 2.69], "Si": [2.5], "species Zr": [2.78]}, "height_over_the_clean_face's_outermost_heavy_atom_ang": -0.1, "binding_energy_eV": {"r²SCAN": 98.84, "RPBE": 98.97, "PBEsol": 99.06}, "shifts": [{"from": "the substrate's own line", "eV": {"r²SCAN": -0.13, "RPBE": -0.11, "PBEsol": -0.09}, "initial-state_part_in_r²SCAN_eV": -0.05, "final-state_part_in_r²SCAN_eV": -0.08}], "in_r²SCAN": {"bader_charge_without_and_with_the_hole_e": [-0.82, -1.26], "correction_for_the_hole's_images_already_included_eV": 0.0}}, {"line": "Ti 2p3/2", "atom": "Ti7", "which_is": "surface Ti bonded to 7 Si, and to N of the species", "atoms_like_it_with_itself": 1, "bond_lengths_ang": {"Si": "2.60 to 2.92", "species N": [2.21]}, "height_over_the_clean_face's_outermost_heavy_atom_ang": 0.2, "binding_energy_eV": {"r²SCAN": 454.13, "RPBE": 454.11, "PBEsol": 454.08}, "shifts": [{"from": "the substrate's own line", "eV": {"r²SCAN": 0.78, "RPBE": 0.72, "PBEsol": 0.72}, "initial-state_part_in_r²SCAN_eV": 1.14, "final-state_part_in_r²SCAN_eV": -0.36}], "in_r²SCAN": {"bader_charge_without_and_with_the_hole_e": [1.36, 0.96], "correction_for_the_hole's_images_already_included_eV": 0.0}}], "agreement_of_the_functionals": {"shifts_whose_sign_they_agree_on": 6, "shifts_whose_sign_they_disagree_on": 0, "other_shifts_within_0.1_eV_of_zero_in_one_or_more": 1, "their_mean_span": "0.09 eV, or 15% of the shifts' mean size"}, "clean_face's_top_atoms'_binding_energies_in_r²SCAN_eV": ["Si bonded to 2 Si and 4 Ti, 0.1 Å deep: 99.04", "Ti bonded to 8 Si, 0.1 Å deep: 453.74", "Ti bonded to 10 Si, 2.2 Å deep: 453.35", "Ti bonded to 10 Si, 2.1 Å deep: 453.68", "Si bonded to 2 Si and 5 Ti, 2.2 Å deep: 99.11"], "structure": {"about": "In Å, with z along the outward normal. The atoms with lines are numbered, and the rest of the species and the slab's nearest atoms follow.", "cell_ang": [[12.547, 0.0, 0.0], [-1.763, 12.492, 0.0], [0.0, 0.0, 22.0]], "atoms": ["Zr1 0.00 0.00 0.00", "N2 -1.53 -1.73 -0.35", "C3 -1.80 2.66 0.28", "C4 1.06 0.25 2.40", "Ti5 -1.76 -1.94 -2.54", "Si6 0.02 -0.01 -2.78", "Ti7 2.59 -0.51 -2.49", "C 0.51 -1.05 2.36", "C -0.89 -0.92 2.38", "C -1.22 0.44 2.37", "C 0.00 1.17 2.42", "H 1.05 -1.99 2.39", "H -1.59 -1.73 2.45", "H -2.21 0.86 2.39", "H 0.09 2.23 2.51", "H 2.10 0.50 2.48", "C -1.06 -3.03 0.18", "C -2.90 -1.51 0.15", "H -1.10 -3.07 1.27", "H -1.67 -3.85 -0.20", "H -0.03 -3.22 -0.13", "H -2.99 -1.69 1.23", "H -3.61 -2.20 -0.33", "H -3.24 -0.50 -0.06", "C 3.24 0.63 0.16", "N 2.29 -0.40 -0.30", "C 2.76 -1.67 0.29", "H 3.48 0.50 1.22", "H 4.19 0.57 -0.38", "H 2.85 1.64 0.01", "H 3.74 -1.95 -0.10", "H 2.86 -1.58 1.38", "H 2.08 -2.49 0.06", "N -0.54 2.23 -0.36", "C 0.49 3.21 0.05", "H -2.59 1.92 0.13", "H -2.15 3.61 -0.16", "H -1.67 2.83 1.35", "H 0.17 4.23 -0.23", "H 0.67 3.22 1.13", "H 1.43 3.01 -0.46", "Ti -0.83 2.53 -2.54", "Ti 0.45 -1.24 -4.91", "Si -0.41 1.36 -4.83", "Si 2.02 2.00 -2.83", "Si -2.28 -0.70 -4.82", "Si 0.94 -2.55 -2.79", "Si -0.94 -4.47 -2.82", "Si 3.15 -1.78 -4.80", "Si -1.36 -3.27 -4.87", "Si 2.24 0.78 -4.88", "Si -2.72 0.62 -2.73", "Si 0.89 4.96 -2.84", "Si 4.58 1.96 -2.80", "Si -4.63 -1.30 -2.82", "Si 5.34 -1.20 -2.77", "Si 3.58 -3.25 -2.68", "Si -3.49 -4.27 -2.77", "Si -1.68 5.07 -2.75", "Si -3.68 3.16 -2.77", "Ti -4.06 -2.79 -4.82", "Ti 4.95 0.34 -4.82", "Ti 3.57 4.30 -2.80"]}, "run_times": ["the ground state of a slab in VASP, in PBEsol and then RPBE and then r²SCAN (134 atoms): 6,176 s on 16 vCPUs (AMD EPYC).", "a core hole of a slab in VASP, in PBEsol and then RPBE and then r²SCAN, 7 runs (134 atoms): 4,084 to 7,537 s each on 16 vCPUs (AMD EPYC)."]}